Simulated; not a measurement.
{"formula": "Ba2CuZn", "space_group": "Amm2", "property": "Bader charges", "method": {"name": "r²SCAN, with Bader's analysis of the density", "program": "our DFT code", "known_error": "In our tests on over 100 crystals, our DFT code's and VASP's mean charges of an element differed by 0.01 e in the median, and by about 0.3 e at most, in perchlorates, where our DFT code's match a calculation with all the electrons."}, "notes": ["A Bader charge is not an oxidation state: in a salt it's usually smaller, and in an alloy it also counts how the atoms share the space.", "Our own script averages the atoms' charges, and gives any maximum of the density on a bond between two like atoms of a non-metal or metalloid to those atoms.", "Electrons between the atoms, as in an electride, count as an atom's unless the density has a maximum there."], "structure": {"cell": {"a": 4.577, "b": 4.701, "c": 12.946}, "sites": [["Ba", "2a", 0, 0, 0], ["Ba", "2b", 0.5, 0, 0.2744], ["Cu", "2a", 0, 0, 0.6776], ["Zn", "2b", 0.5, 0, 0.5883]], "relaxed_in": "r²SCAN", "starting_structure": "a calculated one from the Alexandria database"}, "values": {"mean_charges_e": {"Ba": 0.97, "Cu": -1.06, "Zn": -0.89}, "mean_basin_volumes_Å3": {"Ba": 36.5, "Cu": 33.0, "Zn": 33.2}}, "ground_state": {"method": "r²SCAN", "program": "our DFT code", "energy_above_hull_meV_per_atom": 56, "magnetic_order": "none"}, "notes_on_the_results": {"notes": ["The remaining notes are on the crystal's structure and ground state.", "Another structure of this formula, one from OQMD in space group P6_3/mmc, lies 49 meV per atom below the crystal."]}, "run_times": {"this_property": ["Our DFT code, r²SCAN single point with Bader charges (4 atoms, 1,600 k-points): 43 s on 4 vCPUs (Intel Xeon)."]}}